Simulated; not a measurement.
{"formula": "Zr3TiO8", "space_group": "I-42m", "property": "point defect", "of": {"defect": "Al on Zr's site", "site": ["Zr", "4d", 0, 0.5, 0.25]}, "method": {"name": "r²SCAN supercell at one k-point, searched from several starting structures in PBEsol, corrected for its size, and set against HSE06's band edges", "program": "VASP 6.6.1, with our DFT code for the band edges and the permittivity, and pydefect 0.10.1 for the correction", "known_error": "Twenty-four acceptors' levels were 0.26 eV from measured ones on average, and mostly too deep; formation energies were 0.5 eV off for Schottky and Frenkel pairs, nearly all in halides, and a like calculation of neutral oxygen vacancies was 0.8 eV off."}, "notes": ["Only the nearest neighbours are listed, so longer bonds may be left out. In such a compound of Ti, HSE06's gap may be too wide as well as too narrow, and the levels' depths err with it. The edges' error also passes into the formation energies of charged states, and of those with a shallow or localised carrier.", "The remaining notes are on the crystal's structure and ground state.", "In a wide-gap oxide of Ti, V, Nb, Ta, Mo or W, the gap in r²SCAN is typically 0 to 15% below the measured edge of absorption, by our tests."], "values": {"host_band_gap_eV": 5.13, "stable_charges": [2, -1], "further_charges_may_be_stable": true, "transition_levels": [{"charges": "+2/-1", "above_valence_band_eV": 0.98, "below_conduction_band_eV": 4.15}], "formation_energy_with_fermi_level_at_valence_band_top_eV": {"+2": 0.0, "+1": 0.98, "-1": 2.93}, "formation_energy_with_fermi_level_in_mid_gap_eV": 0.37, "growth_for_these_energies": {"favours_the_defect": "most", "chemical_potentials_from_elements_at_0_K_eV": {"Al": -6.62, "Zr": -9.03}, "in_equilibrium_with": ["the phases into which the crystal would decompose, in its place", "O₂ gas at 1000 K and 1 bar", "solid TiO₂ from the Materials Project", "solid Al₂O₃ from the Materials Project"]}, "unpaired_electrons": {"+2": 1, "-1": 0}}, "structure": {"cell": {"a": 5.041, "c": 10.462}, "sites": [["Zr", "2a", 0, 0, 0], ["Zr", "4d", 0, 0.5, 0.25], ["Ti", "2b", 0, 0, 0.5], ["O", "8i", 0.2073, 0.2073, 0.1572], ["O", "8i", 0.2222, 0.2222, 0.4085]], "relaxed_in": "r²SCAN", "starting_structure": "a calculated one from the Materials Project"}, "ground_state": {"method": "r²SCAN", "program": "our DFT code", "energy_above_hull_meV_per_atom": 22, "magnetic_order": "none"}, "notes_on_the_results": {"notes": ["Charges from +3 to −1 were calculated, in a supercell of 60 atoms whose images lie 9.5 Å apart. There, at one mean-value k-point, away from Γ, VASP relaxed 14 defect structures with PBEsol, and then, with r²SCAN, the best at each charge that the defect held. A relaxation stops, often at its first step in the second functional, once it is predicted to gain under 4 meV more in the first or 8 meV in the second, and that gain is counted. One that runs out of steps may have up to 50 meV left. The size correction (after Kumagai and Oba) uses a static permittivity of 18 to 49 by axis. Of two sites it is on the one that is lowest at a charge of −1, by 1.72 eV in PBEsol. Its other charges were started only there, and on another site its levels may differ.", "Aligned by the mean electrostatic potential, HSE06's valence-band top lies 0.69 eV below r²SCAN's, and its conduction-band bottom 0.59 eV above r²SCAN's, whose gap is 3.85 eV with the supercell's settings. Unless it is said below, a deep level stays put while those edges move, so its depth changes by that edge's shift.", "The level (+2/−1) takes more than one electron at once (negative U), and there the charge +1 lies 0.00 eV higher and 0 lies 0.16 eV higher with its hole self-trapped (and its self-interaction taken out).", "At a charge of −1, it has 4 O at 1.81 Å, where Zr had 8 O at 2.05 to 2.44 Å (of which 4 O are now 2.71 Å away). At a charge of +2, with one unpaired electron and 81% of the atoms' spin on two O, it has 5 O at 1.78 to 2.07 Å, where Zr had 8 O at 2.05 to 2.44 Å (of which 3 O are now 2.76 to 2.95 Å away), and lies 0.7 Å off the site, and one O atom has moved 1.2 Å off its site.", "These energies put the crystal 22 meV per atom above its competing phases of other formulas, which is within the functional's error, so it is taken as level with them, which narrows the chemical potentials' range or fixes them.", "The following capture's numbers are only for information, and aren't settled, since one of its two states is never stable. At a charge of 0 the defect can capture an electron from the conduction-band bottom, which frees 4.31 eV. The atoms then move, by 2.9 amu^½ Å in mass-weighted distance, and give 1.26 eV to phonons, so the emission peaks at 3.06 eV. Of that relaxation, 0.37 eV is the correction for the cell's size, mostly for the ions' polarisation beyond it. The motion and its forces are only those within the cell. By the forces that set off that motion, the phonons' mean energy is 50 meV, and so the Huang–Rhys factor is 25. That makes the band 0.59 eV wide at half its height in the cold, and 0.68 eV at 300 K. The two states' parabolas cross 1.9 eV up, which is the classical barrier to capture without light. Any error in HSE06's gap passes into these energies. This capture is at the level (0/−1), 0.81 eV above the valence-band top and 4.31 eV below the conduction-band bottom. That isn't among the levels above, since the state at a charge of 0 misses being stable by 0.16 eV where it comes nearest. In that state the hole traps itself. 72% of its orbital is on one O, with 6% on another O nearby. The first O's bond to Al, of 1.81 Å, lengthens by 0.05 Å, its 2 bonds to Zr, of 2.09 to 2.27 Å, lengthen by between 0.15 and 0.21 Å, and its bond to Ti, of 2.80 Å, lengthens by 0.12 Å.", "With the Fermi level at the valence-band top, the formation energy is 2.12 eV at a charge of 0. By these runs that charge is never stable.", "O₂ is taken as no richer than at 1000 K and 1 bar, and all else is at 0 K. With the Fermi level less than 2.20 eV below the conduction-band bottom its energy is below zero, so it would form until it had pushed the Fermi level back."]}, "run_times": {"this_property": ["Our DFT code, r²SCAN single point (12 atoms, 75 k-points): 4 s on 4 vCPUs (AMD EPYC 9R45).", "Our DFT code, HSE06 single point with band energies (12 atoms, 75 k-points, bands at 6 k-points): 58 s on 16 vCPUs (AMD EPYC).", "Our DFT code, r²SCAN single point with band energies (12 atoms, 147 k-points, bands at 4 k-points): 7 s on 4 vCPUs (AMD EPYC).", "Our DFT code, r²SCAN DFPT Γ-point phonons, permittivity and Born charges with their ground state (12 atoms, 75 k-points, further k-points of its own for the field's response): 16 s on 16 vCPUs (Intel Xeon).", "pydefect, finite-size charge corrections, 20 runs: 2 to 4 s each on 4 vCPUs (AMD EPYC), summing to 49 s.", "Its runs, timed or not, include those on the perfect crystal, and any on an element, but not those behind its hull of competing phases."]}}